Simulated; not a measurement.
{"film": "amorphous Nb₂O₅", "gas": "He", "method": "Plane-wave PAW DFT in VASP 6.6.1, at Γ, in fixed periodic cells with one neutral molecule or atom of the gas. The learned potential PET-MAD-S 1.6, with D3, proposed the sites and paths, and chose the optimiser's steps. Any structure here was then relaxed on r²SCAN+rVV10's own forces, with a cutoff of 400 eV and VASP's standard PAW datasets for most non-metals. Those settings also gave the vibrations, and leave multiple bonds such as N₂'s about 1% too long. Energies are single points at those structures, with more accurate datasets and a cutoff of 600 eV, in r²SCAN+rVV10, rev-vdW-DF2, PBE0-D3(BJ) and r²SCAN. The last lacks long-range dispersion, and any of them may prefer another site or path than the first's. Spin is assumed to be absent. Energies have no zero-point or thermal term, unless they say so.", "cells": "The film is modelled by 6 periodic cells, with no surface, which were chosen from 8 for a low energy and a wide gap. First the learned potential PET-MAD-S 1.6 quenched them from the melt at a median of about 60 K/ps, with springs to keep hot anions from pairing. r²SCAN, in an earlier build of our DFT code, then aged each by keeping whichever of over 100 local disturbances lowered it, and r²SCAN+rVV10 relaxed it to zero stress. This case tried 5 of them, with their atoms relaxed again in VASP.", "check_against_measurements": "This case has no verdict of its own. r²SCAN+rVV10's medians, with zero-point energy, were compared with measurements by marks that were set beforehand. Plain, melt-quenched amorphous SiO₂ passes, against silica glass. For He, Ne, H₂, O₂, Ar and N₂ the barriers to diffusion are off by 0.11 eV (14%) on average, and the permeabilities, at 200 to 1,000 °C, by a factor of 5. With Kr too, the permeabilities' activation energies are off by 0.16 eV (19%). Ar's barriers are too high, and O₂'s and N₂'s too low. SiO₂ of ordinary density that was built by bond switching is too open: its permeabilities are about 30 times too high, and their activation energies just miss their mark of 25%. A looser set of four barriers to diffusion, whose real films may differ from these cells, is off by 44%, and misses its mark of 35%. He's in amorphous ZrSiO₄ is within 1%, and water's is too low by under 10% in SiO₂ and by about a quarter in porous SiCOH, but H₂'s in hydrogenated carbon is six times too high. Against membranes that probably have pores or defects, with no mark, the activation energies of He and H₂ in SiC:H are six to eight times too high, and in the most methylated SiCOH, He's is about 20% too high and CO₂'s a third of the measured one. So a deposited film may pass a gas far more easily than these cells do.", "known_errors": "These are of the barrier to permeation in r²SCAN+rVV10, with percentages of the values' mean size. A case's cells scatter by 0.42 eV (37%) on average, as a standard deviation, so a median of five is itself rough. In cells of 22 films, nearly all of light elements, eight k-points or single points in a second code (our DFT code) each moved it by under 0.01 eV (under 1%) on average. Relaxing at the final settings moved it by 0.02 eV (1%), mostly through one cell that fell by a fifth. In the learned potential, eight copies of the cell with one molecule lowered it by 0.04 eV (3%) on average, and by up to 0.12 eV, in the 20 that converged. A harder search from another seed gave the same value, to 0.03 eV, in 24 of 28 cells, a lower one in two, a higher one in one, and no path in one. ", "film_alone": {"atoms_in_a_cell": {"Nb": 30, "O": 75}, "density_g_per_cm3": 4.39, "median_gap_at_Γ_eV": {"r²SCAN+rVV10": 3.18, "rev-vdW-DF2": 2.82, "PBE0-D3(BJ)": 4.95, "r²SCAN": 3.19}}, "definitions": "A cell's path is the lowest that was found on which the gas can go on without end, in any one direction, through the periodic film. A window is a narrow place between two voids, and a top is a maximum of the energy along a path. The barrier to permeation is the highest top's energy minus the free gas's, and is negative where the whole path lies below that. The barrier to diffusion is that top's energy minus the cell's lowest site's, for a gas that has come to equilibrium among the sites. The gas has to stay whole, with no new covalent bond, though it may bind to a metal's ion, and H₂O, NH₃, HF and H₂ to any cation. Nothing here includes pinholes, cracks, grain boundaries, pores wider than a cell or transport after a reaction, any of which can carry far more in a real film. The potential searched the windows, dropping any hop in which the gas reacts, and it alone shows that a path joins up. DFT converged those of its tops that could be the highest, and their rivals, and then relaxed to both sides of the highest. A ring is a loop of the film's bonds at that top. The gas is followed in straight lines from the top to the minima on both sides, and may cross the smallest ring well before or after the top, which counts only if that ring is still whole. A larger ring is also named if one was found around the gas at the top. A top's lowest vibration is taken for the one along the path, and is left out. The gas's vibrations are harmonic, with the film held. One whose force constant is negative or under 0.05 eV/Å² is listed as soft, and is raised to that wherever it's used. The film's strain energy is that of its atoms as they stand, with the gas taken away, minus the relaxed film's. Two of the film's atoms count as bonded up to 0.33 Å beyond their covalent radii's sum, but not a metal to a metal, Si or Ge, nor two cations that only share an edge. A bond is listed as broken or made only if their distance also changes by more than 0.5 Å.", "cells_with_a_value": 5, "median_barrier_to_permeation_eV": {"r²SCAN+rVV10": 0.53, "rev-vdW-DF2": 0.59, "PBE0-D3(BJ)": 0.53, "r²SCAN": 0.58}, "methods_with_dispersion_agree_on_that": {"on_the_sign": true, "spread_eV": 0.06, "as_a_percent_of_r²SCAN+rVV10's": 11}, "median_barrier_to_diffusion_eV": {"r²SCAN+rVV10": 0.57, "rev-vdW-DF2": 0.61, "PBE0-D3(BJ)": 0.56, "r²SCAN": 0.58}, "r²SCAN+rVV10's_medians_with_the_gas's_zero-point_energy_eV": {"permeation": 0.59, "diffusion": 0.6}, "rough_permeability": {"about": "By transition-state theory at each cell's highest top alone: (kT/h) × (q_top/q_gas) × exp(−E/kT) × L²/(3V) ÷ RT. E is the barrier to permeation with no zero-point energy, L the path's repeat and V the cell's volume. q_top is the partition function of the gas's vibrations there, less the lowest, and q_gas the free ideal gas's in a unit volume, both from the bottoms of their wells. Every method takes r²SCAN+rVV10's vibrations. For a dilute gas, the flux through a film is this times the difference in pressure, divided by the thickness. It leaves out other paths and tops, tunnelling, the film's own motion and any change in the film on heating. It's therefore uncertain by a power of ten at best, and by many where the barrier is high, the film is cold or the cells differ.", "median_log10_of_mol_per_m_s_Pa": {"25 °C": {"r²SCAN+rVV10": -22.6, "rev-vdW-DF2": -23.6, "PBE0-D3(BJ)": -22.6, "r²SCAN": -23.5}, "200 °C": {"r²SCAN+rVV10": -19.0, "rev-vdW-DF2": -19.7, "PBE0-D3(BJ)": -19.1, "r²SCAN": -19.6}, "400 °C": {"r²SCAN+rVV10": -17.3, "rev-vdW-DF2": -17.7, "PBE0-D3(BJ)": -17.3, "r²SCAN": -17.7}}, "r²SCAN+rVV10's_in_each_cell": {"25 °C": [-26.2, -23.6, -19.4, -22.6, -16.3], "200 °C": [-21.5, -19.8, -17.1, -19.0, -15.1], "400 °C": [-19.1, -17.9, -16.0, -17.3, -14.5]}}, "by_cell": {"cell 1": {"search": "The potential tried 71 windows and relaxed 16 hops among 22 sites, in 8,548 force calls. The path repeats after 11.4 Å. DFT was run at 3 of its 8 tops, and at 0 of rival paths.", "highest_top": {"energy_above_the_free_gas_eV": {"r²SCAN+rVV10": 0.72, "rev-vdW-DF2": 0.79, "PBE0-D3(BJ)": 0.66, "r²SCAN": 0.77}, "r²SCAN+rVV10": {"it_is": "a converged saddle", "zero-point_energy_above_the_free_gas's_eV": 0.07, "gas's_wavenumbers_per_cm": [480, 650], "nearest_contacts_Å": "He···O 2.12, He···O 2.16, He···O 2.21, He···O 2.27, He···Nb 2.63, He···Nb 2.64", "gas's_Bader_charge": -0.03, "from_its_centre_to_the_untouched_film's_nearest_atom_Å": 1.98, "film's_largest_move_Å": "O 0.22", "film's_strain_energy_eV": 0.14, "film's_bonds_changed": "none", "film's_atoms_within_4_Å_of_that_centre": "O 0.23 2.11 -0.05; O -0.25 -2.14 -0.15; O -0.88 -0.07 2.03; O 1.20 -0.14 -1.92; Nb -1.43 -1.78 1.30; Nb 1.07 1.71 -1.70; O -2.85 -0.78 0.52; O -0.43 1.96 -2.72; O 0.37 -2.51 2.25; O 0.18 -2.45 -2.67; Nb -0.93 -3.27 -1.52; O -2.51 -2.07 -1.99; Nb -1.14 0.97 3.52; O 3.04 2.10 -1.06; Nb 2.00 -1.58 -2.89; O 3.01 -2.08 1.26; O 3.45 -1.21 -1.47"}}, "barrier_to_diffusion_eV": {"r²SCAN+rVV10": 0.76, "rev-vdW-DF2": 0.82, "PBE0-D3(BJ)": 0.7, "r²SCAN": 0.75}, "the_step_across_that_top_in_r²SCAN+rVV10": {"gas's_move_Å": 4.5, "film's_largest_move_Å": 0.1, "smallest_ring_found_that_the_gas_passes_through": "Nb₇O₇", "top_above_the_minima_on_its_two_sides,_at_the_relaxations'_settings_eV": [0.76, 0.64]}}, "cell 2": {"search": "The potential tried 71 windows and relaxed 15 hops among 17 sites, in 8,292 force calls. The path repeats after 10.9 Å. DFT was run at 3 of its 4 tops, and at 0 of rival paths.", "highest_top": {"energy_above_the_free_gas_eV": {"r²SCAN+rVV10": 0.57, "rev-vdW-DF2": 0.62, "PBE0-D3(BJ)": 0.57, "r²SCAN": 0.63}, "r²SCAN+rVV10": {"it_is": "a converged saddle", "zero-point_energy_above_the_free_gas's_eV": 0.06, "gas's_wavenumbers_per_cm": [380, 580], "nearest_contacts_Å": "He···O 2.20, He···O 2.22, He···O 2.26, He···O 2.47, He···O 2.58, He···Nb 2.72", "gas's_Bader_charge": -0.03, "from_its_centre_to_the_untouched_film's_nearest_atom_Å": 1.99, "film's_largest_move_Å": "O 0.23", "film's_strain_energy_eV": 0.12, "film's_bonds_changed": "none", "film's_atoms_within_4_Å_of_that_centre": "O -1.42 -1.65 0.32; O 1.18 0.59 -1.78; O -0.41 0.63 2.13; O 0.30 2.43 0.30; O 1.84 -1.80 -0.14; Nb 0.15 2.22 -1.56; Nb -1.53 -0.87 2.24; O -1.75 1.94 -1.55; Nb 2.78 -0.32 -1.22; O 3.15 0.32 0.50; O 0.03 -1.96 2.56; Nb 0.34 2.40 2.29; Nb 1.46 -2.60 1.49; O -0.30 -2.39 -2.46; Nb -1.45 -3.01 -0.94; O -3.21 0.00 1.49; O 2.16 2.01 2.41"}}, "barrier_to_diffusion_eV": {"r²SCAN+rVV10": 0.57, "rev-vdW-DF2": 0.61, "PBE0-D3(BJ)": 0.56, "r²SCAN": 0.58}, "the_step_across_that_top_in_r²SCAN+rVV10": {"gas's_move_Å": 2.7, "film's_largest_move_Å": 0.3, "smallest_ring_found_that_the_gas_passes_through": "Nb₅O₅", "larger_ring_found_around_the_gas_at_the_top": "Nb₆O₆", "top_above_the_minima_on_its_two_sides,_at_the_relaxations'_settings_eV": [0.15, 0.07]}}, "cell 3": {"search": "The potential tried 72 windows and relaxed 13 hops among 19 sites, in 7,892 force calls. The path repeats after 11.9 Å. DFT was run at 1 of its 5 tops, and at 1 of rival paths.", "highest_top": {"energy_above_the_free_gas_eV": {"r²SCAN+rVV10": 0.33, "rev-vdW-DF2": 0.39, "PBE0-D3(BJ)": 0.35, "r²SCAN": 0.39}, "r²SCAN+rVV10": {"it_is": "a converged saddle", "zero-point_energy_above_the_free_gas's_eV": 0.05, "gas's_wavenumbers_per_cm": [370, 510], "nearest_contacts_Å": "He···O 2.26, He···O 2.29, He···O 2.34, He···O 2.52, He···O 2.56, He···Nb 2.74", "gas's_Bader_charge": -0.02, "from_its_centre_to_the_untouched_film's_nearest_atom_Å": 2.15, "film's_largest_move_Å": "O 0.16", "film's_strain_energy_eV": 0.05, "film's_bonds_changed": "none", "film's_atoms_within_4_Å_of_that_centre": "O -0.22 -1.31 -1.82; O 1.43 1.69 0.59; O -1.91 -1.26 0.51; O -1.03 0.88 2.12; O 2.21 -0.08 -1.29; Nb 0.82 1.31 2.27; O -0.36 1.60 -2.26; O 1.34 -0.45 2.59; Nb -1.72 -2.34 -1.17; Nb -2.14 -0.72 2.28; Nb 1.42 -1.04 -2.75; Nb 2.81 1.63 -0.86; O -2.82 -0.61 -2.32; Nb -1.91 0.88 -3.09; O -0.98 -3.75 -0.35; O 3.06 -1.88 1.56; O -3.00 2.03 -1.58"}}, "barrier_to_diffusion_eV": {"r²SCAN+rVV10": 0.36, "rev-vdW-DF2": 0.41, "PBE0-D3(BJ)": 0.37, "r²SCAN": 0.36}, "the_step_across_that_top_in_r²SCAN+rVV10": {"gas's_move_Å": 7.4, "film's_largest_move_Å": 0.1, "smallest_ring_found_that_the_gas_passes_through": "Nb₅O₅", "top_above_the_minima_on_its_two_sides,_at_the_relaxations'_settings_eV": [0.35, 0.31]}}, "cell 4": {"search": "The potential tried 74 windows and relaxed 25 hops among 19 sites, in 12,768 force calls. The path repeats after 16.9 Å. DFT was run at 1 of its 5 tops, and at 5 of rival paths.", "highest_top": {"energy_above_the_free_gas_eV": {"r²SCAN+rVV10": 0.53, "rev-vdW-DF2": 0.59, "PBE0-D3(BJ)": 0.53, "r²SCAN": 0.58}, "r²SCAN+rVV10": {"it_is": "a converged saddle", "zero-point_energy_above_the_free_gas's_eV": 0.06, "gas's_wavenumbers_per_cm": [400, 550], "nearest_contacts_Å": "He···O 2.25, He···O 2.26, He···O 2.28, He···O 2.34, He···O 2.59, He···Nb 2.79", "gas's_Bader_charge": -0.03, "from_its_centre_to_the_untouched_film's_nearest_atom_Å": 1.95, "film's_largest_move_Å": "O 0.35", "film's_strain_energy_eV": 0.14, "film's_bonds_changed": "none", "film's_atoms_within_4_Å_of_that_centre": "O 0.34 -2.02 -0.95; O 1.36 1.70 0.60; O -1.35 1.81 0.30; O -2.11 -0.96 -0.29; O 1.51 -1.29 1.65; Nb 2.51 0.31 1.19; Nb -1.40 -1.75 -1.88; O 2.79 -1.26 -0.64; Nb 1.31 -2.83 0.59; Nb 0.21 3.21 0.14; O -1.46 -1.54 2.66; Nb -2.85 -1.19 1.49; Nb 1.94 -1.85 -2.32; O 0.17 -1.50 -3.20; Nb -3.13 1.86 -0.05; O -0.21 -3.45 1.21; O -0.06 1.39 -3.40; O -0.29 3.35 -1.66; O -3.29 0.74 1.77; O -2.32 -0.66 -3.05; O -2.71 2.05 -1.95"}}, "barrier_to_diffusion_eV": {"r²SCAN+rVV10": 0.57, "rev-vdW-DF2": 0.64, "PBE0-D3(BJ)": 0.58, "r²SCAN": 0.58}, "the_step_across_that_top_in_r²SCAN+rVV10": {"gas's_move_Å": 5.4, "film's_largest_move_Å": 0.2, "smallest_ring_found_that_the_gas_passes_through": "Nb₆O₆", "top_above_the_minima_on_its_two_sides,_at_the_relaxations'_settings_eV": [0.31, 0.55]}}, "cell 5": {"search": "The potential tried 71 windows and relaxed 9 hops among 22 sites, in 5,558 force calls. The path repeats after 11.8 Å. DFT was run at 1 of its 4 tops, and at 1 of rival paths.", "highest_top": {"energy_above_the_free_gas_eV": {"r²SCAN+rVV10": 0.16, "rev-vdW-DF2": 0.2, "PBE0-D3(BJ)": 0.15, "r²SCAN": 0.21}, "r²SCAN+rVV10": {"it_is": "a converged saddle", "zero-point_energy_above_the_free_gas's_eV": 0.04, "gas's_wavenumbers_per_cm": [260, 400], "nearest_contacts_Å": "He···O 2.35, He···O 2.40, He···O 2.55, He···O 2.61, He···O 2.71, He···Nb 3.04", "gas's_Bader_charge": -0.02, "from_its_centre_to_the_untouched_film's_nearest_atom_Å": 2.08, "film's_largest_move_Å": "O 0.34", "film's_strain_energy_eV": 0.04, "film's_bonds_changed": "none", "film's_atoms_within_4_Å_of_that_centre": "O 1.76 -0.01 1.56; O -1.49 0.99 -1.61; O -1.91 1.27 1.10; O -0.33 -1.36 -2.21; O 1.56 -2.20 -0.18; Nb 1.46 -1.70 -2.06; O -1.32 -1.14 2.56; O 2.87 -0.37 -1.54; Nb -2.77 1.72 -0.47; Nb -2.29 -0.71 -2.27; Nb 2.21 -1.89 1.57; Nb -1.64 0.52 2.85; O 0.10 1.47 3.00; Nb 1.76 0.71 3.33; O -2.40 -2.57 -1.56; O -3.66 0.00 -1.21"}}, "barrier_to_diffusion_eV": {"r²SCAN+rVV10": 0.22, "rev-vdW-DF2": 0.26, "PBE0-D3(BJ)": 0.22, "r²SCAN": 0.22}, "the_step_across_that_top_in_r²SCAN+rVV10": {"gas's_move_Å": 4.2, "film's_largest_move_Å": 0.2, "smallest_ring_found_that_the_gas_passes_through": "Nb₆O₆", "top_above_the_minima_on_its_two_sides,_at_the_relaxations'_settings_eV": [0.19, 0.11]}}}, "run_times": ["r²SCAN+rVV10 relaxation and vibrations of the free gas, in VASP (1 atoms): 45 s on 16 vCPUs (AMD EPYC).", "single points in r²SCAN+rVV10, then rev-vdW-DF2, then r²SCAN, then PBE0-D3(BJ), in VASP, 16 runs (1 to 106 atoms): 185 to 6,304 s each on 16 vCPUs (AMD EPYC, Intel Xeon).", "r²SCAN+rVV10 relaxation of the film alone, in VASP, 5 runs (105 atoms): 845 to 1,860 s each on 16 vCPUs (AMD EPYC, Intel Xeon).", "the search for sites and paths with the learned potential PET-MAD-S 1.6, 5 runs (106 atoms): 980 to 1,878 s each on 16 vCPUs (AMD EPYC, Intel Xeon).", "r²SCAN+rVV10 relaxation of the gas at a site, in VASP, 20 runs (106 atoms): 304 to 2,334 s each on 16 vCPUs (AMD EPYC, Intel Xeon).", "r²SCAN+rVV10 search for the saddle at a top, in VASP, 16 runs (106 atoms): 387 to 2,957 s each on 16 vCPUs (AMD EPYC, Intel Xeon).", "r²SCAN+rVV10 relaxations from both sides of the highest top, in VASP, 5 runs (106 atoms): 1,804 to 4,957 s each on 16 vCPUs (AMD EPYC, Intel Xeon).", "single points in r²SCAN+rVV10, in VASP, 10 runs (105 atoms): 488 to 954 s each on 16 vCPUs (AMD EPYC, Intel Xeon).", "r²SCAN+rVV10 vibrations of the gas in the held film, in VASP, 10 runs (106 atoms): 545 to 1,214 s each on 16 vCPUs (AMD EPYC, Intel Xeon)."]}